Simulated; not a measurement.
{"material": "amorphous SiO₂/largely crystalline HfO₂ with an oxide layer of 75% Pb and 25% Th", "family": "dipole layers between amorphous silica and largely crystalline hafnia", "design": {"dopant": "Pb", "codopant": "Th", "share": 25}, "added_cations_1e14_per_cm2": {"Pb": 5.44, "Th": 1.81}, "method": "Learned potentials made this structure. NEP89 quenched the two films, and PET-MAD relaxed them, and then, with every mass set to 25 u, melted the middle of the stack at 5000 K, held it at 3200 K for 4.5 ps, cooled it to 1400 K in 9 ps and then to 100 K, and relaxed it. r²SCAN at 500 eV (PAW, Γ point, dipole correction) then relaxed it for up to 12 steps, towards 0.12 eV/Å. Atoms tagged 0 stayed where the potentials put them, and those tagged 2 moved as one body. The undoped stacks' and crystalline oxides' values were calculated beforehand in the DFT code, with the same PAW files. A threshold shift is the vacuum step of a blank, which is the same stack with a layer of HfO₂, less this stack's.", "check_against_measurements": "This method missed its check: for six elements, differences between mean shifts were 0.32 V off, where 0.25 was allowed and predicting no change gives 0.44. That supports a large change's direction, and not its size. The other quantities are unchecked. No measured shift was compared for Pb. No measured shift was compared for Th.", "limits": "There is no silicon channel, gate metal or fixed charge, and the layer was put at the interface by hand. The potentials have no explicit long-range electrostatics. PET-MAD's energies favour large dipoles more than r²SCAN's do, so it probably exaggerates differences between layers. The slab's free faces can set its gap. The melt's height is fixed by an assumed volume for each oxide, which the added thickness mostly repeats.", "note": "This is one small glass. Its step scatters from glass to glass by 0.6 to 1.2 V, depending on the layer, so only the mean of many is a prediction. A state's shares are as the DFT code divides it among the atoms, and another division would give other shares.", "zero_of_the_shifts": "The blank only adds HfO₂ to HfO₂, which should shift nothing, yet its vacuum step lies 0.26 ± 0.05 V from that of the stack with no layer, for an unknown cause. So the zero of these shifts is unsure by about that much, and those from the blank were mostly more negative than the measured ones.", "threshold_shift_of_all_cells_V": {"mean": -0.705, "standard_error": 0.078, "cells": 128, "mean_from_the_stack_with_no_layer": -0.44}, "r2SCAN": {"vacuum_step_hafnia_less_silica_eV": -0.913, "slab_gap_eV": 3.687, "highest_filled_state_shares": {"Si": 0.0, "O": 0.72, "Hf": 0.04, "Pb": 0.23, "Th": 0.01}, "lowest_empty_state_shares": {"Si": 0.01, "O": 0.45, "Hf": 0.14, "Pb": 0.39, "Th": 0.01}, "threshold_shift_V": -0.492, "largest_force_left_eV_per_angstrom": 0.099, "dopants": {"Pb": {"effective_coordination_number": 4.02, "oxygen_bond_angstrom": 2.388, "share_of_its_oxygens_on_Si": 0.42, "share_of_its_oxygens_on_Hf": 0.68}, "Th": {"effective_coordination_number": 5.18, "oxygen_bond_angstrom": 2.309, "share_of_its_oxygens_on_Si": 0.27, "share_of_its_oxygens_on_Hf": 0.82}}, "Si_O_Si_bridges": 43, "oxygens_on_one_Si": 10, "O_O_bonds": 0}, "structure_from_the_learned_potentials": {"cell_angstrom": [10.5, 10.5, 29.0], "elements": "Si O Si O O Si Si O Si O O O O Si O Si O O O O Si O Si O O Si Si Si O O O O Si O O Si O O O Si O O O Si O Si O O O O O O O Si Si O O O O O O O Si Si Si O Si O O Si O O O Hf O O O Hf Hf O Hf O O O O O O O O O O Hf O O O Hf O O O Hf O O O O O Hf O O O Hf O Hf O Hf Hf O Hf O O O O O Hf Hf O Hf Hf O O O Hf O Hf Hf O O Hf O O O Hf O Hf Hf Pb O O Pb O Pb O O Pb O Pb Th Pb O O O O Th", "tags": "000011000110111111111010000111101010110101001101010011001110000000001100122111212212122122211111112122112221221221221211122211112212211221222111111111111111111111", "positions_angstrom": [[4.75, 7.036, 8.349], [2.42, 5.132, 5.603], [0.911, 1.338, 5.868], [9.968, 1.146, 5.099], [6.628, 1.59, 9.702], [7.252, 5.52, 9.027], [4.015, 5.354, 5.981], [6.361, 6.863, 8.559], [9.177, 10.267, 5.532], [10.494, 8.621, 9.581], [4.975, 0.408, 12.953], [8.077, 5.046, 7.702], [9.972, 4.977, 12.201], [2.957, 2.68, 15.339], [6.348, 4.312, 9.739], [0.294, 10.141, 10.24], [2.718, 4.821, 10.07], [1.558, 5.596, 18.31], [4.335, 0.46, 8.827], [2.409, 8.694, 8.834], [1.43, 4.688, 9.079], [4.184, 5.686, 7.59], [3.136, 10.038, 9.532], [8.884, 2.545, 7.814], [4.571, 6.675, 5.192], [6.017, 2.934, 5.956], [1.333, 4.062, 6.196], [5.351, 1.923, 13.394], [5.1, 8.256, 12.714], [3.833, 6.696, 14.429], [3.739, 9.655, 10.995], [9.097, 10.41, 7.172], [9.358, 4.499, 10.799], [2.568, 8.235, 5.212], [1.743, 0.34, 9.888], [8.727, 3.839, 6.84], [5.906, 2.727, 12.023], [3.575, 3.295, 16.706], [7.56, 3.459, 5.751], [4.155, 9.566, 12.543], [10.188, 4.301, 6.203], [6.248, 6.208, 13.946], [1.618, 2.688, 5.362], [0.97, 7.788, 8.564], [0.989, 6.214, 8.72], [6.759, 2.964, 10.624], [4.386, 8.223, 7.288], [8.33, 3.233, 10.991], [6.209, 0.022, 7.208], [9.712, 0.681, 9.588], [0.701, 8.116, 7.03], [10.209, 9.089, 5.011], [0.119, 4.054, 9.817], [3.236, 6.211, 10.82], [6.171, 10.5, 5.578], [0.667, 1.459, 7.468], [8.465, 5.738, 10.128], [4.307, 5.781, 11.996], [4.134, 7.091, 9.812], [5.818, 1.536, 5.116], [7.659, 10.104, 5.002], [1.819, 3.884, 7.718], [4.148, 8.184, 5.666], [5.887, 1.155, 8.317], [1.2, 8.951, 5.726], [4.926, 4.071, 5.563], [9.696, 1.158, 8.058], [5.078, 9.391, 5.076], [0.106, 9.924, 11.808], [4.916, 6.708, 13.199], [1.77, 10.483, 5.738], [5.759, 2.565, 7.526], [1.051, 7.669, 16.689], [4.369, 2.502, 23.574], [0.369, 9.505, 21.986], [4.768, 0.506, 17.018], [4.358, 4.337, 20.037], [2.594, 7.467, 18.225], [7.035, 7.751, 22.471], [2.429, 1.177, 15.75], [4.372, 6.0, 23.573], [3.226, 0.752, 23.996], [6.628, 6.236, 18.311], [5.668, 7.75, 23.943], [0.443, 9.108, 14.648], [0.371, 6.004, 21.985], [5.62, 9.504, 21.987], [9.673, 8.888, 18.401], [0.416, 4.251, 23.94], [8.145, 2.501, 22.182], [8.148, 6.002, 22.18], [0.238, 5.695, 19.867], [3.952, 7.558, 19.782], [9.594, 3.901, 19.44], [6.657, 9.285, 17.93], [5.314, 6.104, 19.881], [6.821, 7.723, 20.359], [1.678, 0.77, 20.41], [8.476, 4.252, 23.993], [2.211, 7.939, 14.983], [5.617, 2.503, 21.987], [3.228, 7.752, 23.995], [4.044, 5.817, 17.917], [6.502, 4.722, 16.345], [0.366, 2.5, 21.983], [9.621, 2.5, 23.57], [3.225, 4.252, 23.998], [1.133, 6.459, 14.114], [5.667, 4.251, 23.943], [9.624, 9.501, 23.574], [3.988, 2.067, 19.081], [9.62, 6.0, 23.571], [0.419, 0.753, 23.942], [7.924, 4.461, 18.208], [1.784, 4.252, 22.47], [2.898, 9.503, 22.183], [2.961, 0.921, 17.704], [5.62, 6.001, 21.986], [6.62, 0.876, 20.367], [9.135, 6.216, 18.802], [6.904, 2.65, 18.204], [8.478, 0.754, 23.998], [4.371, 9.502, 23.572], [7.034, 0.752, 22.472], [2.866, 9.399, 13.55], [0.523, 9.703, 19.785], [7.897, 7.891, 18.634], [1.592, 4.155, 20.357], [2.895, 2.503, 22.185], [2.898, 6.001, 22.183], [3.015, 4.008, 18.583], [5.668, 0.753, 23.945], [1.784, 0.751, 22.468], [9.757, 8.809, 16.342], [8.961, 3.893, 16.602], [8.146, 9.502, 22.19], [1.786, 7.752, 22.469], [6.891, 4.351, 20.251], [8.477, 7.749, 23.997], [0.418, 7.753, 23.942], [7.034, 4.252, 22.469], [9.758, 0.736, 19.532], [5.75, 2.619, 19.904], [0.322, 2.344, 19.841], [5.044, 9.737, 19.763], [2.076, 9.661, 18.364], [6.473, 1.93, 14.573], [1.727, 4.613, 12.872], [1.16, 7.639, 20.067], [0.373, 5.072, 16.179], [8.804, 0.02, 16.104], [8.205, 7.59, 16.448], [1.024, 0.468, 13.606], [1.957, 6.936, 11.441], [7.678, 4.084, 14.602], [6.889, 0.819, 16.775], [10.374, 7.462, 12.335], [3.986, 2.628, 14.022], [3.602, 8.07, 16.568], [1.544, 2.486, 18.228], [1.658, 3.548, 14.884], [5.591, 6.659, 16.227]]}, "structure_after_r2SCAN": {"cell_angstrom": [10.5, 10.5, 29.0], "elements": "Si O Si O O Si Si O Si O O O O Si O Si O O O O Si O Si O O Si Si Si O O O O Si O O Si O O O Si O O O Si O Si O O O O O O O Si Si O O O O O O O Si Si Si O Si O O Si O O O Hf O O O Hf Hf O Hf O O O O O O O O O O Hf O O O Hf O O O Hf O O O O O Hf O O O Hf O Hf O Hf Hf O Hf O O O O O Hf Hf O Hf Hf O O O Hf O Hf Hf O O Hf O O O Hf O Hf Hf Pb O O Pb O Pb O O Pb O Pb Th Pb O O O O Th", "tags": "000011000110111111111010000111101010110101001101010011001110000000001100122111212212122122211111112122112221221221221211122211112212211221222111111111111111111111", "positions_angstrom": [[4.75, 7.036, 8.349], [2.42, 5.132, 5.603], [0.911, 1.338, 5.868], [9.968, 1.146, 5.099], [6.676, 1.574, 9.668], [7.26, 5.527, 9.026], [4.015, 5.354, 5.981], [6.361, 6.863, 8.559], [9.177, 10.267, 5.532], [10.498, 8.625, 9.572], [5.159, 0.311, 12.877], [8.077, 5.046, 7.702], [9.98, 4.954, 12.196], [3.074, 2.619, 15.21], [6.369, 4.302, 9.717], [0.302, 10.139, 10.232], [2.74, 4.82, 10.024], [1.821, 5.633, 18.236], [4.338, 0.476, 8.817], [2.408, 8.698, 8.819], [1.435, 4.696, 9.068], [4.184, 5.686, 7.59], [3.144, 10.038, 9.518], [8.884, 2.545, 7.814], [4.571, 6.675, 5.192], [6.017, 2.934, 5.956], [1.333, 4.062, 6.196], [5.481, 1.842, 13.316], [5.206, 8.166, 12.586], [3.961, 6.595, 14.309], [3.787, 9.641, 10.957], [9.097, 10.41, 7.172], [9.369, 4.51, 10.784], [2.568, 8.235, 5.212], [1.755, 0.334, 9.889], [8.727, 3.839, 6.84], [5.97, 2.69, 11.965], [3.679, 3.381, 16.503], [7.56, 3.459, 5.751], [4.284, 9.503, 12.475], [10.188, 4.301, 6.203], [6.373, 6.11, 13.796], [1.618, 2.688, 5.362], [0.97, 7.788, 8.564], [0.994, 6.218, 8.71], [6.805, 2.951, 10.577], [4.386, 8.223, 7.288], [8.37, 3.222, 10.944], [6.209, 0.022, 7.208], [9.72, 0.682, 9.586], [0.701, 8.116, 7.03], [10.209, 9.089, 5.011], [0.129, 4.067, 9.805], [3.271, 6.187, 10.793], [6.171, 10.5, 5.578], [0.667, 1.459, 7.468], [8.471, 5.745, 10.126], [4.388, 5.694, 11.893], [4.129, 7.113, 9.799], [5.818, 1.536, 5.116], [7.659, 10.104, 5.002], [1.819, 3.884, 7.718], [4.148, 8.184, 5.666], [5.887, 1.155, 8.317], [1.2, 8.951, 5.726], [4.926, 4.071, 5.563], [9.696, 1.158, 8.058], [5.078, 9.391, 5.076], [0.12, 9.921, 11.797], [5.033, 6.615, 13.074], [1.77, 10.483, 5.738], [5.759, 2.565, 7.526], [1.262, 7.677, 16.594], [4.615, 2.516, 23.427], [0.615, 9.519, 21.839], [4.974, 0.512, 16.9], [4.598, 4.348, 19.93], [2.821, 7.477, 18.12], [7.281, 7.766, 22.324], [2.606, 1.119, 15.691], [4.618, 6.014, 23.426], [3.472, 0.766, 23.849], [6.855, 6.243, 18.148], [5.914, 7.764, 23.796], [0.592, 8.985, 14.483], [0.617, 6.018, 21.838], [5.865, 9.518, 21.84], [9.888, 8.898, 18.289], [0.662, 4.265, 23.793], [8.391, 2.516, 22.035], [8.393, 6.016, 22.033], [0.464, 5.704, 19.729], [4.214, 7.572, 19.639], [9.852, 3.906, 19.232], [6.892, 9.319, 17.805], [5.564, 6.103, 19.745], [7.062, 7.736, 20.21], [1.937, 0.78, 20.249], [8.721, 4.266, 23.846], [2.37, 7.846, 14.874], [5.862, 2.517, 21.84], [3.473, 7.767, 23.848], [4.289, 5.798, 17.803], [6.711, 4.676, 16.212], [0.612, 2.515, 21.836], [9.867, 2.515, 23.423], [3.471, 4.266, 23.851], [1.237, 6.34, 14.088], [5.913, 4.265, 23.796], [9.87, 9.515, 23.427], [4.253, 2.12, 18.9], [9.866, 6.015, 23.424], [0.665, 0.767, 23.796], [8.154, 4.474, 18.032], [2.03, 4.266, 22.323], [3.143, 9.517, 22.036], [3.182, 0.903, 17.622], [5.866, 6.015, 21.839], [6.857, 0.891, 20.212], [9.363, 6.229, 18.674], [7.173, 2.658, 18.066], [8.724, 0.768, 23.851], [4.617, 9.516, 23.425], [7.28, 0.766, 22.325], [3.023, 9.336, 13.503], [0.762, 9.711, 19.655], [8.119, 7.888, 18.48], [1.827, 4.151, 20.218], [3.14, 2.517, 22.038], [3.144, 6.015, 22.036], [3.25, 4.013, 18.474], [5.913, 0.768, 23.798], [2.03, 0.765, 22.321], [9.964, 8.803, 16.229], [9.181, 3.946, 16.391], [8.392, 9.516, 22.042], [2.032, 7.766, 22.322], [7.141, 4.375, 20.101], [8.723, 7.763, 23.85], [0.664, 7.767, 23.794], [7.279, 4.266, 22.322], [10.001, 0.745, 19.418], [6.009, 2.644, 19.756], [0.554, 2.353, 19.7], [5.311, 9.748, 19.614], [2.319, 9.633, 18.244], [6.633, 1.883, 14.463], [1.738, 4.531, 12.744], [1.395, 7.655, 19.944], [0.672, 4.929, 16.108], [9.072, 0.037, 15.957], [8.432, 7.603, 16.32], [1.126, 0.426, 13.564], [2.019, 6.916, 11.454], [7.844, 4.062, 14.423], [7.107, 0.818, 16.635], [10.438, 7.47, 12.381], [4.108, 2.524, 13.914], [3.818, 8.009, 16.419], [1.782, 2.492, 18.094], [1.72, 3.357, 14.686], [5.727, 6.578, 16.104]]}, "run_times": ["melt and quench of 2 cells with the learned potential PET-MAD, 64 runs (162 atoms): 2,107 to 6,017 s each on 4 vCPUs (AMD EPYC, Intel Xeon).", "r²SCAN relaxation, 128 runs (162 atoms): 150 to 1,161 s each on 16 vCPUs (AMD EPYC, Intel Xeon).", "HSE06 single point, 4 runs (162 atoms): 513 to 1,019 s each on 16 vCPUs (AMD EPYC, Intel Xeon)."]}